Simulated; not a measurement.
{"film": "organosilicate glass (SiCOH) with CH₂ as a quarter of its bridges", "guest": "Ca", "method": "Plane-wave PAW DFT in our DFT code, at Γ, in fixed periodic cells with one added atom of the guest. Many starts were proposed by a learned potential, and r²SCAN found every structure here, with a cutoff of 330 eV, coarse grids and a held total spin. Energies are single points at those structures, with a free spin and the program's search for lower electronic states, in r²SCAN, r²SCAN+rVV10 and PBEsol at 570 eV, and in HSE06 and DD-PBE0 at 510 eV. (The cutoffs are smooth, and the program's warnings quote their upper ends, 10% higher.) Another method may prefer another site, spin or path than r²SCAN's. DD-PBE0 is PBE0 with 1/ε∞ of exact exchange, here 0.44. A full shell with a wide gap was tested for a magnetic state only in r²SCAN. There is no spin–orbit coupling, and no thermal or zero-point term. A cell's highest filled and lowest empty Kohn–Sham levels are given where they lie at the guest, shifted for its images, which can put them outside the gap.", "cells": "The film is modelled by 5 periodic cells, with no surface, which were chosen from 12 for a low energy and a wide gap. Each was built from chosen groups, with no dangling bond, by Wooten, Winer and Weaire's bond switching on our own rough springs, at a chosen 1.75 g/cm³, so its chemistry is assumed, and a deposited film has more defects. The learned potential PET-MAD-S 1.6 then relaxed each, with or without a brief anneal, and kept whichever of 50 or more local disturbances lowered it, and r²SCAN+rVV10 relaxed it to zero stress. This record uses 3 of them.", "check_against_measurements": "We found no measured energy of solution or charge level to check these against. Ten ions' bonds in silica, two silicate glasses and As₂Se₃ were a mean of 3.7% from those in X-ray absorption, and mostly too long, which missed our mark of 3%. The measured ions have compensating charges nearby, which these lack, and six are in a glass of another composition.", "known_errors": "Cells scatter by a median 0.14 eV, and in 10 trials another seed's first search moved the stablest energy by a mean of 0.15 eV (each about 6% of a typical one), and at worst by 0.65 eV. In cells four times as large, 9 energies at charge +1 moved by a mean of 0.02 eV (about 1%), 16 at +2 by 0.10 eV (2%), and 10 at higher charges by 0.25 eV (5%), and at worst by 0.53 eV. About a tenth of charged sites have a potential that is centred away from the guest, and can be further off. VASP's r²SCAN, at the same structures, differed from 21 energies of solution by a mean of 0.04 eV (1.5%). A search twice as hard found a site over 0.1 eV lower for 16 of 81 charges, and ended that much higher for 3. Real films have rarer and deeper sites, and other defects, than a few small cells do, and their density may differ.", "film_alone": {"atoms_in_a_cell": {"Si": 32, "C": 16, "O": 48, "H": 32}, "density_g_per_cm3": 1.85, "r²SCAN_permittivity_at_Γ_as_a_median_of_three_cells": {"static": 3.51, "optical": 2.25}, "gap_at_Γ_eV": {"r²SCAN": 5.6, "r²SCAN+rVV10": 5.43, "PBEsol": 5.04, "HSE06": 6.34, "DD-PBE0": 8.67}}, "definitions": "An energy of solution is that of moving one atom from its own crystal (fcc Ca, relaxed in each semilocal method on a dense mesh), or from the vacuum, to the lowest site found in a cell. Any electrons go to or from the middle of that method's gap. A real contact sets another Fermi level, and each eV higher adds the charge × 1 eV, so a negative energy needn't mean that the metal dissolves. A charge is the whole cell's, and needn't be the guest's oxidation state. Its images are corrected by Kumagai and Oba's scheme. Charges from 0 to +2 were tried. A learned potential relaxed over 100 starts in a cell, in its voids and its bonds, and at each charge r²SCAN relaxed the lowest few and some others. The guest replaces no atom, so a slow reaction with the film could end lower. A charge has values only if r²SCAN leaves no loose electron, hole or spin in the film in at least half of the cells, though the film's own bonds may take up or give a pair of electrons. A level under 0 or over the gap lies in a band. Two of the film's atoms count as bonded up to 0.33 Å over their covalent radii's sum, unless both are Si, Ge, B or P and they share two or more N, O or C neighbours. A bond is listed as broken or made only if their distance also changes by over 0.5 Å, and a metal's contacts with metals, Si or Ge aren't listed.", "stablest_charge_at_mid-gap": {"r²SCAN": "+2", "r²SCAN+rVV10": "+2", "PBEsol": "+2", "HSE06": "+2", "DD-PBE0": "+2"}, "its_mean_energy_of_solution_eV": {"from_its_crystal": {"r²SCAN": -0.68, "r²SCAN+rVV10": -0.96, "PBEsol": -0.66}, "from_the_free_atom": {"r²SCAN": -2.79, "r²SCAN+rVV10": -3.2, "PBEsol": -2.76, "HSE06": -2.72, "DD-PBE0": -3.14}}, "mean_charge_levels_over_the_valence_edge_eV": {"r²SCAN": {"+2/0": 3.09}, "r²SCAN+rVV10": {"+2/0": 3.07}, "PBEsol": {"+2/0": 2.79}, "HSE06": {"+2/0": 3.74}, "DD-PBE0": {"+2/0": 5.19}}, "methods_agree_on": {"the_stablest_charge": true, "the_sign_from_its_crystal": true, "the_sign_from_the_free_atom": true}, "by_charge": {"0": {"mean_from_its_crystal_eV": {"r²SCAN": -0.11, "r²SCAN+rVV10": -0.26, "PBEsol": -0.11}, "mean_from_the_free_atom_eV": {"r²SCAN": -2.21, "r²SCAN+rVV10": -2.5, "PBEsol": -2.22, "HSE06": -1.58, "DD-PBE0": -1.44}, "r²SCAN_lowest_sites": {"cell 1": {"from_its_crystal_eV": -0.04, "film's_bonds_changed": {"broken": {"C–H": 1}, "made": {"Si–H": 1}}, "neighbours_Å": "H 2.32, O 2.34, O 2.39, C 2.50, O 2.60, O 2.62, O 2.93", "guest's_Bader_charge_e": 1.61, "cell's_moment_μB": 0, "highest_filled_level": {"over_the_film's_valence_edge_eV": 1.7, "share_on_the_guest": 0.07}, "atoms_within_3.6_Å_of_the_guest_xyz": "H -1.79 -1.46 -0.01; O -1.81 0.56 1.38; O -0.28 -1.09 -2.11; C -0.30 1.69 -1.82; O 0.42 -2.35 1.03; O 2.31 1.23 0.27; H 0.60 2.23 -1.50; O 1.45 0.42 2.51; Si 0.00 0.36 -2.96; Si -2.75 -0.84 1.00; Si 2.10 1.74 1.83; O -1.98 -1.89 2.17; Si -0.54 -2.53 2.40; O 1.01 2.91 1.81; O 1.07 -3.13 -1.43"}, "cell 2": {"from_its_crystal_eV": 0.18, "film's_bonds_changed": {"broken": {"Si–O": 1}}, "neighbours_Å": "O 2.07, O 2.31, O 2.31, O 2.43, O 2.44, O 2.74, O 2.77", "guest's_Bader_charge_e": 1.61, "cell's_moment_μB": 0, "highest_filled_level": {"over_the_film's_valence_edge_eV": 2.0, "share_on_the_guest": 0.0}, "atoms_within_3.6_Å_of_the_guest_xyz": "O 0.23 0.21 -2.04; O 1.51 -1.74 0.22; O 2.15 0.80 0.25; O -2.42 -0.08 -0.17; O -1.22 -0.06 2.11; O 0.39 2.69 0.37; O -0.92 -2.61 -0.06; H 1.58 1.15 2.32; Si -2.73 0.08 1.43; Si 2.02 2.41 0.19; Si 3.07 -0.76 0.17; Si 0.64 -3.10 0.18; Si -0.79 -0.17 -3.17; H -2.14 2.36 -1.25; Si -0.19 -0.18 3.44; O -2.17 -0.86 -2.64"}, "cell 3": {"from_its_crystal_eV": -0.45, "film's_bonds_changed": {"broken": {"Si–O": 1, "C–H": 1}, "made": {"Si–H": 1}}, "neighbours_Å": "O 2.11, O 2.53, O 2.61, C 2.65, O 2.74", "guest's_Bader_charge_e": 1.63, "cell's_moment_μB": 0, "highest_filled_level": {"over_the_film's_valence_edge_eV": 1.38, "share_on_the_guest": 0.07}, "atoms_within_3.6_Å_of_the_guest_xyz": "O -1.71 -0.52 -1.12; O -0.53 0.18 2.47; O -1.60 2.05 0.18; C 2.55 -0.72 0.10; O 0.56 -2.68 0.03; H 1.42 2.16 1.42; H 2.69 -0.51 1.17; C 0.54 2.73 1.75; Si -0.47 3.25 0.31; Si 2.19 -2.46 -0.23; O -0.73 -2.39 2.20; O 0.41 3.18 -1.05; Si -0.78 -3.19 0.79; Si -2.64 -1.79 -1.17; H -0.73 -0.73 -3.35; O -2.13 -2.85 -0.01; Si -0.26 1.72 3.10; O -0.57 1.79 -3.03"}}}, "+1": {"mean_from_its_crystal_eV": {"r²SCAN": 0.05, "r²SCAN+rVV10": -0.22, "PBEsol": 0.1}, "mean_from_the_free_atom_eV": {"r²SCAN": -2.06, "r²SCAN+rVV10": -2.45, "PBEsol": -2.01, "HSE06": -1.69, "DD-PBE0": -1.84}, "r²SCAN_lowest_sites": {"cell 1": {"from_its_crystal_eV": 0.07, "charge_correction_in_that_eV": 0.51, "film's_bonds_changed": "none", "neighbours_Å": "O 2.41, O 2.48, O 2.69, O 2.92", "guest's_Bader_charge_e": 1.08, "cell's_moment_μB": 1.0, "guest's_Hirshfeld_moment_μB": 0.67, "highest_filled_level": {"over_the_film's_valence_edge_eV": 3.06, "share_on_the_guest": 0.54}, "atoms_within_3.6_Å_of_the_guest_xyz": "O 1.20 -1.84 0.99; O -0.70 0.71 2.27; O -1.28 2.33 0.42; O 2.49 -1.06 -1.09; Si -0.68 2.35 1.97; Si 2.66 -1.98 0.25; H -1.41 -3.01 0.73; O 0.89 2.74 1.96"}, "cell 2": {"from_its_crystal_eV": 0.28, "charge_correction_in_that_eV": 0.48, "film's_bonds_changed": "none", "neighbours_Å": "O 2.44, O 2.49, O 2.56, O 2.74", "guest's_Bader_charge_e": 1.15, "cell's_moment_μB": 1.0, "guest's_Hirshfeld_moment_μB": 0.56, "highest_filled_level": {"over_the_film's_valence_edge_eV": 3.6, "share_on_the_guest": 0.45}, "atoms_within_3.6_Å_of_the_guest_xyz": "O -1.00 1.88 1.20; O -2.08 1.06 -0.86; O 0.62 -0.77 -2.36; O 1.75 1.39 -1.59; H 1.51 -2.34 -0.06; Si -2.35 2.15 0.32; Si 1.01 0.76 -2.94; O 3.33 -0.21 -0.23; H 0.09 -3.32 -0.42; C 1.10 -3.07 -0.77; O 1.32 2.43 2.04; Si -2.15 1.17 -2.52; Si 1.09 -2.36 -2.47"}, "cell 3": {"from_its_crystal_eV": -0.2, "charge_correction_in_that_eV": 0.49, "film's_bonds_changed": "none", "neighbours_Å": "O 2.42, O 2.43, O 2.44, O 2.57, O 2.66", "guest's_Bader_charge_e": 1.3, "cell's_moment_μB": 1.0, "guest's_Hirshfeld_moment_μB": 0.4, "atoms_within_3.6_Å_of_the_guest_xyz": "O 1.33 1.39 -1.46; O 0.93 -1.99 -1.03; O -1.65 0.40 1.75; O -1.04 2.16 -0.93; O 0.73 0.37 2.53; H -1.75 -2.06 -0.95; H -0.47 -2.40 1.84; Si 0.22 2.52 -1.94; Si -0.76 0.80 3.07; H 1.27 -2.56 1.60; Si 0.14 -3.36 -0.36; C 0.31 -3.08 1.49; O 2.94 -0.76 1.87; Si 2.87 0.94 -1.94"}}}, "+2": {"mean_from_its_crystal_eV": {"r²SCAN": -0.68, "r²SCAN+rVV10": -0.96, "PBEsol": -0.66}, "mean_from_the_free_atom_eV": {"r²SCAN": -2.79, "r²SCAN+rVV10": -3.2, "PBEsol": -2.76, "HSE06": -2.72, "DD-PBE0": -3.14}, "r²SCAN_lowest_sites": {"cell 1": {"from_its_crystal_eV": -0.86, "charge_correction_in_that_eV": 1.84, "film's_bonds_changed": "none", "neighbours_Å": "O 2.42, O 2.42, O 2.43, O 2.49, O 2.59, O 2.61, O 2.90", "guest's_Bader_charge_e": 1.69, "cell's_moment_μB": 0, "atoms_within_3.6_Å_of_the_guest_xyz": "O -1.34 1.89 -0.70; O 0.61 0.87 2.17; O 1.48 0.43 -1.88; O -1.71 0.11 1.80; O -0.64 -2.26 -1.10; O 1.00 2.40 0.26; O 2.87 -0.33 0.13; Si -0.12 3.02 -0.75; Si 2.67 -0.67 -1.46; O -3.16 0.11 -0.26; Si -0.71 0.46 3.07; O 1.90 -2.10 -1.49; Si 1.35 2.33 1.87; Si -3.01 -0.70 1.15; Si 0.53 -2.57 -2.22; Si -3.00 1.69 -0.73"}, "cell 2": {"from_its_crystal_eV": -0.18, "charge_correction_in_that_eV": 1.86, "film's_bonds_changed": "none", "neighbours_Å": "O 2.38, O 2.41, O 2.51, O 2.56, O 2.76, O 2.97", "guest's_Bader_charge_e": 1.72, "cell's_moment_μB": 0, "lowest_empty_level": {"over_the_film's_valence_edge_eV": 2.98, "share_on_the_guest": 0.57}, "atoms_within_3.6_Å_of_the_guest_xyz": "O 1.34 1.16 -1.58; O -1.38 1.51 1.28; O 0.27 -1.01 -2.28; O -2.31 0.73 -0.84; O 2.72 -0.46 -0.15; H 1.03 -2.66 0.00; O 0.92 2.04 1.95; Si 0.63 0.48 -2.96; Si 2.91 0.96 -1.01; Si -2.71 1.78 0.34; Si -0.58 2.50 2.34; C 0.64 -3.37 -0.74; O 2.74 0.35 2.29"}, "cell 3": {"from_its_crystal_eV": -1.0, "charge_correction_in_that_eV": 1.85, "film's_bonds_changed": "none", "neighbours_Å": "O 2.38, O 2.39, O 2.40, O 2.46, O 2.57, O 2.95", "guest's_Bader_charge_e": 1.7, "cell's_moment_μB": 0, "lowest_empty_level": {"over_the_film's_valence_edge_eV": 3.22, "share_on_the_guest": 0.35}, "atoms_within_3.6_Å_of_the_guest_xyz": "O 1.18 1.37 -1.54; O 0.46 0.46 2.30; O 0.61 -1.97 -1.23; O -1.90 0.28 1.54; O -1.22 1.98 -1.09; O 2.50 -0.67 1.42; H -0.75 -2.45 1.68; H 1.00 -2.62 1.41; Si -1.06 0.76 2.88; H -2.13 -2.10 -1.11; Si 0.02 2.44 -2.10; C 0.03 -3.12 1.29; Si -0.16 -3.38 -0.56; Si 1.90 -0.15 2.87; Si 2.66 0.90 -2.19; Si 2.04 -2.02 -2.12"}}}}, "run_times": ["the guest's starting places, by geometry alone, 3 runs: 19 to 22 s each on 4 vCPUs (Intel Xeon).", "relaxations with a learned potential, and not DFT, 18 runs (129 atoms): 4 to 34 s each on one shared H100.", "relaxations at each charge, in r²SCAN at the searches' cutoff, in our DFT code, 3 runs (129 atoms): 833 to 1,637 s each on 8 vCPUs (AMD EPYC, Intel Xeon).", "single points in r²SCAN, then r²SCAN+rVV10, then PBEsol, with the search for lower states, in our DFT code, 12 runs (128 to 129 atoms): 62 to 460 s each on 8 vCPUs (AMD EPYC, Intel Xeon).", "single points in HSE06, then DD-PBE0, with the search for lower states, in our DFT code, 3 runs (128 atoms): 14 to 16 s each on one H200.", "single points in HSE06, then DD-PBE0, with the search for lower states, in our DFT code, 6 runs (129 atoms): 15 to 35 s each on one H100.", "relaxations of the film with the guest taken out, in r²SCAN at the searches' cutoff, in our DFT code, 3 runs (128 atoms): 273 to 398 s each on 4 vCPUs (Intel Xeon).", "single points in r²SCAN, with the search for lower states, in our DFT code (128 atoms): 65 s on 8 vCPUs (Intel Xeon).", "single points in HSE06, then DD-PBE0, with the search for lower states, in our DFT code, 3 runs (129 atoms): 143 to 400 s each on 16 vCPUs (AMD EPYC, Intel Xeon).", "the free atom in r²SCAN, in our DFT code (1 atoms): 54 s on 8 vCPUs (AMD EPYC).", "the free atom in r²SCAN+rVV10, in our DFT code (1 atoms): 56 s on 8 vCPUs (AMD EPYC).", "the free atom in PBEsol, in our DFT code (1 atoms): 7 s on 8 vCPUs (AMD EPYC).", "the free atom in HSE06, in our DFT code (1 atoms): 33 s on 8 vCPUs (AMD EPYC).", "the free atom in DD-PBE0, in our DFT code (1 atoms): 203 s on 8 vCPUs (Intel Xeon).", "the guest's own crystal, relaxed in r²SCAN, in our DFT code (1 atoms): 35 s on 8 vCPUs (AMD EPYC).", "the guest's own crystal, relaxed in r²SCAN+rVV10, in our DFT code (1 atoms): 47 s on 8 vCPUs (AMD EPYC).", "the guest's own crystal, relaxed in PBEsol, in our DFT code (1 atoms): 14 s on 8 vCPUs (AMD EPYC)."]}